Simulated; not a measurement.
{"formula": "CaTiN2", "space_group": "Pmmn", "property": "refractive index and optical absorption", "method": {"name": "r²SCAN by independent particles, moved to HSE06's gap, without excitons, local fields, phonons or spin–orbit coupling", "program": "dft", "known_error": "In our tests on 54 crystals with direct gaps over 1.2 eV, it missed the refractive index measured below the gap by 3% on average, while Abbe numbers were about a quarter too high, and absorption near the edge was often only half the measured."}, "notes": ["The onsets share the error of HSE06's gap. In our tests on 150 semiconductors to which it gave 1 to 4 eV, HSE06 missed the measured gap by 0.3 eV on average, and was up to about 1 eV too narrow in ionic ones."], "values": {"refractive_index_at_long_wavelengths": 2.63, "electronic_permittivity": 6.9, "refractive_index_at_589_nm": 2.91, "refractive_index_at_589_nm_by_polarisation": {"along a": 2.92, "along b": 2.99, "along c": 2.85}, "birefringence_at_long_wavelengths": 0.116, "birefringence_at_589_nm": 0.131, "abbe_number": null, "onset_of_direct_absorption_at_1_per_μm_eV": 1.88, "onset_above_band_gap_eV": 0.04, "onset_of_direct_absorption_at_10_per_μm_eV": 3.37, "direct_absorption_at_589_nm_per_μm": 8.4, "efficiency_of_an_ideal_solar_cell_0.5_μm_thick_by_direct_absorption_percent": 24.9}, "structure": {"origin_choice": 2, "cell": {"a": 3.633, "b": 3.905, "c": 7.531}, "sites": [["Ca", "2a", 0.25, 0.25, 0.1503], ["Ti", "2a", 0.25, 0.25, 0.5926], ["N", "2a", 0.25, 0.25, 0.8361], ["N", "2b", 0.25, 0.75, 0.5249]], "relaxed_in": "r²SCAN", "starting_structure": "a measured one from the Crystallography Open Database"}, "ground_state": {"method": "r²SCAN", "program": "dft", "energy_above_hull_meV_per_atom": 0, "magnetic_order": "none"}, "notes_on_the_results": {"notes": ["Every transition is moved up by 0.75 eV, which makes the least direct gap 1.84 eV, as in HSE06. That is also its band gap.", "The transition across r²SCAN's least direct gap, at Γ, is weak: its Kane energy 2|p|²/m is 0.85 eV, as a mean over polarisations (0.00 along a, 2.6 along b and 0.00 along c). The first transition at that point whose mean Kane energy is 1 eV or more lies 0.10 eV higher.", "Some polarisation reaches 1 per μm at 1.84 eV, and at 3.34 eV all of them do, a spread of 1.50 eV. By axis, it is first reached at 1.92 eV along a, 1.84 eV along b and 3.34 eV along c.", "Up to 9 eV, the mean ε₂, smoothed, has 5 peaks, of which the lowest in energy and the most prominent are 2.0 at 2.2 eV, 7.5 at 5.2 eV, 8.5 at 6.2 eV and 7.8 at 8.3 eV.", "Light of 589 nm lies above the direct gap, so the index there is the real part of a complex one, which we haven't tested and which can change fast with the wavelength. The mean index doesn't rise from 656 nm to 486, where it is 3.02 and 2.79, so it has no Abbe number.", "Sunlight (AM1.5G) offers 18.6 mA/cm² above the band gap of 1.84 eV, of which a film 500 nm thick on a mirror, with no reflection at its front, absorbs 17.6. With only the radiative loss of a perfect absorber with that gap, a film's efficiency would be 24.9%.", "The remaining notes are on the crystal's structure and ground state.", "At its size, the gap in r²SCAN is typically 20 to 40% too narrow, by our tests, and can be under half the real one."]}, "run_times": {"this_property": ["HSE06 single point with band energies (8 atoms, 128 k-points, bands at 2 k-points): 19 s on 16 vCPUs (AMD EPYC).", "r²SCAN single point with independent-particle optics, 2 runs (8 atoms, 168 k-points): 5 s (1 k-point for the optics, 31 empty bands) and 2.9 min (44 empty bands) on 4 vCPUs.", "Together these used 17 vCPU-minutes."]}}